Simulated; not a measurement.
{"formula": "Cr2NiRu", "space_group": "P4/mmm", "property": "altermagnetism and spin splitting", "method": {"name": "r²SCAN", "program": "The DFT code and BoltzTraP2 26.3.1", "known_error": "Its classing of a given order agreed with a second analysis for all 137 antiferromagnets in our tests, and r²SCAN overstated the largest splitting by 40% in the one metal that we set against photoemission (Yang et al., arXiv:2405.12575)."}, "notes": ["In the calculated order, spins are opposed in all of the Cr–Cr pairs at 2.61 Å and in none at 3.64 Å. The real crystal's pattern can be another.", "The remaining notes are on the crystal's structure and ground state.", "r²SCAN puts the magnetic metals Cr, Fe and Co too low in energy beside many of their compounds, so one that has been made can seem unstable, most of all where that element is among its competing phases.", "r²SCAN can give a metal moments that are too large, or that the real one lacks, and can choose the wrong order."], "structure": {"cell": {"a": 3.687, "c": 3.642}, "sites": [["Cr", "2e", 0, 0.5, 0.5], ["Ni", "1a", 0, 0, 0], ["Ru", "1c", 0.5, 0.5, 0]], "relaxed_in": "r²SCAN", "starting_structure": "a calculated one from the Alexandria database"}, "values": {"is_altermagnet": true, "largest_spin_moment_within_a_sphere_μB": 2.42, "wave_type": "d", "mean_splitting_in_the_top_1_eV_of_filled_states_eV": 0.215, "mean_splitting_in_the_bottom_1_eV_of_empty_states_eV": 0.2, "largest_splitting_in_those_filled_states_eV": 1.291, "largest_spin_polarisation_of_a_current_percent": 22, "is_clearly_below_other_sorts_of_order": null, "best_other_order_less_best_altermagnet_meV_per_magnetic_atom": 80}, "ground_state": {"method": "r²SCAN", "program": "dft", "energy_above_hull_meV_per_atom": 90, "magnetic_order": "antiferromagnetic"}, "notes_on_the_results": {"notes": ["It is an altermagnet, of d-wave type. No translation or inversion takes one spin's atoms to the other's, but a fourfold rotation does. So the two spins' bands are split, with a sign that changes across two surfaces through Γ. Of the orders that were searched, the best that isn't an altermagnet lies 80 meV per Cr higher. That compares the best order of each sort on the structure and k-points of the search's rougher runs, and so leaves out what each gains by relaxing. An order that alternates from cell to cell is no altermagnet. For each of the 5 distinct ways to double the cell, the one that is most like this order was also run, with no atom moved from this order's own relaxed structure. The lowest of those, which alternates across the (001) planes, lies 82 meV per Cr higher. The energy that is given for the best other order counts the lowest of the doubled cells too.", "The splittings leave out spin–orbit coupling, and are between each band and the same band of the other spin at its k-point. A mean splitting is over a mesh of 1,009 k-points that is skewed to keep off the planes where symmetry allows no splitting. The largest splitting found in the top 1 eV of the filled states is 1.29 eV, between −0.38 and +0.91 eV from the Fermi level, at X. Bands are paired in order of energy, which understates a splitting where they cross. By BoltzTraP2, at 300 K and with one relaxation time for both spins, a current is polarised by up to 22%, one way along [0 1 0] and the other way along [1 0 0]."]}, "run_times": {"this_property": ["r²SCAN single point with band energies (4 atoms, 4,056 k-points, bands at 504 k-points, spin-polarised): 23 s on 16 vCPUs (Intel Xeon).", "BoltzTraP2, band interpolation and Boltzmann transport for one spin (4 atoms, 6 bands, 650 irreducible k-points): 6 s on 16 vCPUs (AMD EPYC).", "r²SCAN single point, 6 runs (spin-polarised): from 15 s (4 atoms, 768 k-points) to 60 s (8 atoms, 384 k-points) on 4 vCPUs (Intel Xeon), summing to 4.0 min.", "Together these used 24 vCPU-minutes."]}}